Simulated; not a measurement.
{"formula": "Fr2Ga2As2Se", "space_group": "C2/m", "property": "refractive index and optical absorption", "method": {"name": "r²SCAN+rVV10 by independent particles, moved to HSE06's gap, without excitons, local fields, phonons or spin–orbit coupling", "program": "dft", "known_error": "In our tests on 54 crystals with direct gaps over 1.2 eV, it missed the refractive index measured below the gap by 3% on average, while Abbe numbers were about a quarter too high, and absorption near the edge was often only half the measured."}, "notes": ["The onsets share the error of HSE06's gap. In our tests on 150 semiconductors to which it gave 1 to 4 eV, HSE06 missed the measured gap by 0.3 eV on average, and was up to about 1 eV too narrow in ionic ones.", "Coordinates of k are in the reciprocal axes of the conventional cell.", "The remaining notes are on the crystal's structure and ground state.", "Nearly all the compounds of Fr from which the hull is built are copies of like elements' compounds, so a missing competing phase is likelier than usual."], "caution": "Some of these results are doubtful; see the notes after them.", "values": {"refractive_index_at_long_wavelengths": 2.76, "electronic_permittivity": 7.63, "refractive_index_at_589_nm": 3.25, "refractive_index_at_589_nm_by_polarisation": {"nearly perpendicular to the ab plane": 3.0, "at 9° from a": 3.37, "along b": 3.38}, "birefringence_at_long_wavelengths": 0.255, "birefringence_at_589_nm": 0.382, "abbe_number": null, "onset_of_direct_absorption_at_1_per_μm_eV": 1.53, "onset_above_band_gap_eV": 0.49, "onset_of_direct_absorption_at_10_per_μm_eV": 2.28, "direct_absorption_at_589_nm_per_μm": 4.2, "efficiency_of_an_ideal_solar_cell_0.5_μm_thick_by_direct_absorption_percent": 20.2}, "structure": {"cell": {"a": 13.963, "b": 4.117, "c": 9.135, "beta": 122.58}, "sites": [["Fr", "4i", 0.4243, 0, 0.6431], ["Ga", "4i", 0.1937, 0, 0.0591], ["As", "4i", 0.1957, 0, 0.7832], ["Se", "2a", 0, 0, 0]], "relaxed_in": "r²SCAN+rVV10", "starting_structure": "a guess, made by putting other elements into a known structure and scaling its cell"}, "ground_state": {"method": "r²SCAN+rVV10", "program": "dft", "energy_above_hull_meV_per_atom": 81, "magnetic_order": "none"}, "notes_on_the_results": {"notes": ["Every transition is moved up by 0.39 eV, which makes the least direct gap 1.30 eV, as in HSE06. The band gap in HSE06 is 1.05 eV, and without phonons nothing is absorbed between the two.", "The transition across r²SCAN+rVV10's least direct gap, at a point near k = (0.75, 0, −0.29), is weak: its Kane energy 2|p|²/m is 0.07 eV, as a mean over polarisations. The first transition at that point whose mean Kane energy is 1 eV or more lies 1.68 eV higher.", "Some polarisation reaches 1 per μm at 1.38 eV, and at 2.21 eV all of them do, a spread of 0.84 eV. The first polarisation lies along b and the last at 8° from a, 90° apart.", "Up to 8 eV, the mean ε₂, smoothed by 0.1 eV, has peaks of 8.1 at 3.1 eV, 7.8 at 3.8 eV and 12 at 5.5 eV.", "Light of 589 nm lies above the direct gap, so the index there is the real part of a complex one, which we haven't tested and which can change fast with the wavelength. The mean index rises by 0.2938 from 656 to 486 nm, for an Abbe number of 7.7, which doesn't count, since the crystal absorbs at or near those wavelengths.", "Sunlight (AM1.5G) offers 45.8 mA/cm² above the band gap of 1.05 eV, of which a film 500 nm thick on a mirror, with no reflection at its front, absorbs 29.6 by direct transitions. With only the radiative loss of a perfect absorber with that gap, a film's efficiency would be 20.2%.", "Spin–orbit coupling, which is left out, narrows the least direct gap by 0.09 eV, and may move the onsets by as much.", "The remaining notes are on the crystal's structure and ground state.", "At its size, the gap in r²SCAN+rVV10 is typically 20 to 40% too narrow, by our tests, and can be under half the real one."]}, "run_times": {"this_property": ["HSE06 single point with band energies (7 atoms, 81 k-points, bands at 5 k-points): 31 s on 16 vCPUs (Intel Xeon).", "r²SCAN+rVV10 single point with independent-particle optics, 2 runs (7 atoms, 160 k-points): 85 s (1 k-point for the optics, 12 empty bands) and 19 min (39 empty bands, k·p interpolation between the k-points) on 4 vCPUs (Intel Xeon).", "Together these used 89 vCPU-minutes."]}}